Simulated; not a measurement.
{"formula": "YCo3O6", "space_group": "C2/m", "property": "lattice thermal conductivity", "of": {"temperature_K": 300}, "method": {"name": "the phonons' Boltzmann equation with three-phonon, four-phonon and isotope scattering, and wave-like tunnelling between branches, on forces from r²SCAN+U", "program": "The DFT code, phono3py 4.13 and FourPhonon 1.3, with our own scripts for the force constants", "known_error": "In our test of r²SCAN near 300 K on 44 crystals that are bonded in three dimensions, it lay typically 13% above single crystals' measured values and 50% above polycrystals', and one in ten was off by a factor of 2."}, "notes": ["The conductivity is a mean over directions, for the perfect lattice as it is at 0 K, whether or not that survives to this temperature.", "The force constants were fitted to the forces in 142 randomly displaced supercells, with Born charges found by perturbation theory with r²SCAN+U.", "The strongest bonds set the cubic forces' share, which says little of a loosely held atom.", "The carriers' medians are weighted by the heat that each mode carries, and that of the free path needn't be the product of the other two. These medians follow whichever modes still carry the heat, so more scattering can raise them.", "The carriers' speed along a direction is only its part that way, and the figures that name no direction are of the mean.", "Branches are counted from the lowest at each wavevector.", "The phonons' mesh has 990 wavevectors, and a listed mode's share of the heat is that of all its equivalent wavevectors together. The modes nearest Γ also stand for the longer waves that the mesh misses, so their shares, and those of the lowest frequencies, depend on the mesh.", "Tunnelling between branches is in the conductivity, and is left out of the shares of the heat and of the medians.", "The grains' walls are taken to scatter every phonon. The values by axis within one grain include tunnelling.", "The crystal is taken as perfectly ordered, and any mixing of its elements on one kind of site, as in a solid solution, would usually lower the conductivity, and greatly if their masses differ widely.", "An element's sites are numbered in the order in which the structure lists them.", "Wavevectors q are in the reciprocal axes of the conventional cell.", "The remaining notes are on the crystal's structure and ground state.", "In a compound of low-spin Fe, Co or Ni without moments, the gap in r²SCAN+U can be too wide as well as too narrow."], "structure": {"cell": {"a": 4.877, "b": 8.441, "c": 5.483, "beta": 107.16}, "sites": [["Y", "2a", 0, 0, 0], ["Co", "2d", 0, 0.5, 0.5], ["Co", "4h", 0, 0.1685, 0.5], ["O", "4i", 0.2269, 0, 0.6914], ["O", "8j", 0.2325, 0.335, 0.6935]], "relaxed_in": "r²SCAN+U (U = 2.3 eV on Co)", "starting_structure": "a guess, made by putting other elements into another crystal's structure, and relaxing or resizing it with learned potentials"}, "values": {"conductivity_W_per_m_K": 32, "conductivity_by_axis_W_per_m_K": {"a": 46, "b": 36, "c": 19}, "principal_conductivities_W_per_m_K": [16, 36, 46], "isotopically_pure_conductivity_W_per_m_K": 32, "conductivity_in_100_nm_grains_W_per_m_K": 20, "conductivity_by_axis_within_one_100_nm_grain_W_per_m_K": {"a": 29, "b": 24, "c": 10}, "frequency_below_which_heat_is_carried_in_100_nm_grains_cm-1": {"50%": 195, "90%": 353}, "percent_of_heat_by_the_lowest_three_branches_in_100_nm_grains": 37, "lattice_thermal_diffusivity_mm2_per_s": 12, "isochoric_heat_capacity_MJ_per_m3_K": 2.66, "heat_carriers": {"median_free_path_nm": 37, "median_speed_km_per_s": 3.9, "median_lifetime_ps": 9.8, "percent_of_heat_capacity_that_carries_half_the_heat": 4.5}, "heat_carriers_along_the_best_direction": {"median_speed_km_per_s": 3.4, "median_lifetime_ps": 9.3, "percent_of_heat_capacity_that_carries_half_the_heat": 3.3}, "heat_carriers_along_the_worst_direction": {"median_speed_km_per_s": 2.8, "median_lifetime_ps": 20, "percent_of_heat_capacity_that_carries_half_the_heat": 0.48}, "frequency_below_which_heat_is_carried_cm-1": {"50%": 164, "90%": 334}, "percent_of_heat_by_frequency_cm-1": {"0 to 50": 15, "50 to 100": 21, "100 to 150": 11, "150 to 200": 17, "200 to 250": 9, "250 to 300": 10, "300 to 350": 10, "350 to 400": 5, "over 400": 3}, "percent_of_heat_by_branch": {"1": 16, "2": 16, "3": 19, "4": 9, "5": 8, "6": 3, "7 to 30": 29}, "modes_that_carry_the_most_heat": [{"branch": 3, "at": "q = (1/11, 0, 0)", "equivalent_wavevectors": 2, "frequency_cm-1": 49, "speed_km_per_s": 7.6, "lifetime_ps": 130, "percent_of_heat": 2.8}, {"branch": 2, "at": "q = (1/11, 0, −1/9)", "equivalent_wavevectors": 2, "frequency_cm-1": 33, "speed_km_per_s": 4.3, "lifetime_ps": 210, "percent_of_heat": 1.6}, {"branch": 3, "at": "q = (0, 1/5, 0)", "equivalent_wavevectors": 2, "frequency_cm-1": 63, "speed_km_per_s": 7.7, "lifetime_ps": 53, "percent_of_heat": 1.6}, {"branch": 3, "at": "q = (0, 0, 1/9)", "equivalent_wavevectors": 2, "frequency_cm-1": 48, "speed_km_per_s": 6.7, "lifetime_ps": 81, "percent_of_heat": 1.5}, {"branch": 1, "at": "q = (1/11, 0, −1/9)", "equivalent_wavevectors": 2, "frequency_cm-1": 30, "speed_km_per_s": 4.0, "lifetime_ps": 170, "percent_of_heat": 1.1}, {"branch": 2, "at": "q = (1/11, 1/5, 0)", "equivalent_wavevectors": 4, "frequency_cm-1": 48, "speed_km_per_s": 4.8, "lifetime_ps": 59, "percent_of_heat": 1.1}, {"branch": 3, "at": "q = (1/11, 1/5, −1/9)", "equivalent_wavevectors": 4, "frequency_cm-1": 79, "speed_km_per_s": 6.7, "lifetime_ps": 32, "percent_of_heat": 1.1}, {"branch": 2, "at": "q = (0, 1/5, 1/9)", "equivalent_wavevectors": 4, "frequency_cm-1": 46, "speed_km_per_s": 4.3, "lifetime_ps": 70, "percent_of_heat": 1.0}], "heat_capacity_weighted_anharmonic_linewidth_percent_of_frequency": 0.5, "cubic_forces_at_classical_thermal_displacements_percent_of_harmonic": 13, "four_phonon_percent_of_heat_carrying_phonons_scattering": 4, "tunnelling_percent_of_conductivity": 1}, "ground_state": {"method": "r²SCAN+U", "program": "dft", "energy_above_hull_meV_per_atom": 20, "magnetic_order": "none"}, "notes_on_the_results": {"notes": ["The direction of the lowest principal value lies 2° from the normal to a and b.", "The conductivity would be 4% higher without four-phonon scattering, and unchanged in the relaxation-time approximation.", "Our own correction for the longest sound waves, which phono3py's mesh samples poorly, gives 8% of the conductivity.", "By the fitted force constants, the lowest optical mode at Γ is 144 cm⁻¹, moving the atoms mostly along a, with 74% of its kinetic energy on Y and 19% on Co (16% on Co2); and the lowest mode of the waves that double the cell, at q = (0, 0, 1/2), is 86 cm⁻¹, moving the atoms mostly along a, with 68% of its kinetic energy on Co (48% on Co2 and 20% on Co1) and 32% on O (23% on O2). A mode can be low because its atoms are heavy, so these shares needn't show which atom is held most loosely.", "A separate calculation of its harmonic spectrum, by frozen waves, found no imaginary mode at its own wavevectors."]}, "run_times": {"this_property": ["Drawing of randomly displaced supercells: 1 s on 4 vCPUs (AMD EPYC).", "r²SCAN+U single point, 134 runs: from 9 s (30 atoms, 2×2×2 k-mesh) to 27 s (50 atoms, 9 k-points) on 4 vCPUs (AMD EPYC), summing to 41 min.", "r²SCAN+U single point, 12 runs (50 atoms): from 9 s (12 k-points) to 15 s (16 k-points) on 16 vCPUs (AMD EPYC), summing to 2.3 min.", "r²SCAN+U DFPT permittivity and Born charges with their ground state (10 atoms, 180 k-points, further k-points of its own for the field's response): 16 s on 16 vCPUs (AMD EPYC).", "phono3py and FourPhonon, phonon Boltzmann transport with three-phonon scattering and randomly sampled four-phonon processes, after a fit of force constants to given forces (10 atoms, 990 three-phonon q-points): 5.0 min on 16 vCPUs (AMD EPYC).", "Together these used 4.8 vCPU-hours."]}}